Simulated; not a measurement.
{"step": "N2* → 2 N*", "covered_by": "O*, 10 in the cell, or 9.9 a nm²", "face": "Rh(111)", "about": "Part of a network of reactions for the thermal atomic layer deposition of Rh on itself. The slab was cut from the crystal at rev-vdW-DF2's lattice (a = 3.811 Å), and is 6.6 Å thick, with its lowest 50% of atoms held. In rev-vdW-DF2's tests of this slab with Cl, CO and an adatom, a finer k-mesh than the energies' moved an energy of adsorption by up to 0.01 eV (0.6%), a wider cell (where the site was the same) by 0.04 eV (2.1%), and more held layers by 0.06 eV (3.0%), where the percentages are of those energies' mean size. The clean slab has no moment in rev-vdW-DF2, but r²SCAN+rVV10 has a magnetic state that is 3 meV an atom lower, which isn't used.", "method": "Plane-wave PAW DFT in our DFT code. rev-vdW-DF2 made the structures and vibrations, from starts that learned potentials proposed, and r²SCAN+rVV10, optB88-vdW and RPBE are single points on those structures. optB88-vdW is close kin to rev-vdW-DF2, so their agreement shows little. RPBE has no dispersion, so it binds large fragments too weakly, to the slab and to each other. A star marks what is adsorbed. Energies are electronic, with no zero-point energy unless they say so. PET-MAD ran with D3 dispersion. The slab is Rh64, with its lowest 32 atoms held, in a cell of 1.01 nm² by 22.5 Å, with a dipole correction. Its k-mesh is 2×2 shifted for structures and 3×3 shifted for energies, which are extrapolated from a Gaussian smearing of 0.2 eV. Each energy had a search for lower electronic states. rev-vdW-DF2's also tested for a magnet, and the other methods have spin only where it found one. In a bond or a structure the slab's atoms are marked (s) and the layer's (l), and z is from the slab's highest atom under the layer alone. Atoms count as bonded within 1.22 times the sum of their covalent radii plus 0.1 Å, and hollows of different stacking aren't told apart. Wavenumbers are with the slab held still, so by the reduced mass the stretch of a bond to one of its atoms is too low, by up to about half where that atom is much the lighter. The layer is held still too, so the stretch of a heavy atom's bond to one of its light atoms can be several times too low. The layer's copies are spectators, and whatever the equation names is added to them. Every structure has that same count, which stay whole on the slab but are arranged anew, and its energy is taken against the layer alone, as its own search arranged it, which needn't be the lowest way. What is added can squeeze the spectators into the rest of a small cell, which can cost more than on a wide face at this coverage. Only a metal atom that is added, bare or in a complex, may bond to spectators, and not if one of its ligands is their like. Any other bond to one counts as another species, and so as another step. Whether such a layer would form, or last at a process's temperature, isn't tested here. Each reactant and product is at its lowest found, in a cell of its own with the whole layer.", "the_layer_alone_in_rev-vdW-DF2": {"copies_by_their_bonds": {"O to 3 Rh": 10}}, "search": "The learned potential PET-MAD began 18 scans and 40 guesses with the bonds half made, tried tops in 112 further arrangements of the spectators, and refined the lowest. DFT tried 3 of its lowest paths, and a lower one may exist. Moves between sites, of the spectators too, are taken to be faster than the step.", "known_errors": ["Against 15 barriers of small molecules on Ru, Rh, Ir and NiAl, derived from measurements (three are those of functionals that match molecular beams, one of them RPBE), the mean absolute error was 0.41 eV (46% of the mean size) in rev-vdW-DF2, 0.50 (55%) in r²SCAN+rVV10, 0.35 (39%) in optB88-vdW and 0.16 (18%) in RPBE. On average rev-vdW-DF2 put the 7 from the gas 0.56 eV (77%) too low, the 5 splittings on the surface 0.29 eV (31%) too low and the 3 recombinations 0.28 eV (22%) too high. In rev-vdW-DF2, 29 differences between them of over 0.2 eV (0.87 on average) were 58% off, and 86% had the right sign. So rev-vdW-DF2 missed our pass mark (0.2 eV and 25%, with differences under 50% off and 85% right in sign). RPBE met it. Trends between faces are barely tested. No measured case had a halogen, a precursor or a large ligand, or was on Mo or a silicide.", "That check is of clean faces. Among spectators only two values were checked, water's binding among O on Ru and CO's barrier to burning among O on Rh (with 0.44 of a layer, against the measured 0.5), and the mean absolute error was 0.18 eV (20% of the mean size) in rev-vdW-DF2, 0.33 (37%) in r²SCAN+rVV10, 0.18 (21%) in optB88-vdW and 0.27 (30%) in RPBE. These are too few for a pass.", "A lower arrangement may exist. A fragment that is no step's reactant has seldom had such a start.", "Of 161 random states and tops on covered faces, a search twice as long from another seed found one lower by over 0.1 eV for 29 (18%), by 1.12 eV at most, and only a higher one for 25. It found one for 1 of the 2 that had none.", "In 14 random cases with no spin in the narrower cells, VASP's r²SCAN+rVV10 gave the saddles' heights over their two ends within 0.008 eV of this program's on average (1.0% of their mean size), and 0.04 eV at worst."], "outcome": "The top is a saddle that was converged on DFT's forces, with a negative curvature along its mode. DFT relaxations from its two sides gave the structures before and after it. Those could stop at 0.05 eV/Å, so either may be a shelf and no true minimum.", "top_above_the_reactants_eV": {"covered": {"rev-vdW-DF2": 3.77, "r²SCAN+rVV10": 3.7, "optB88-vdW": 3.99, "RPBE": 4.52, "range": "0.82 eV, 21% of their mean size (0.29 eV without RPBE)"}, "clean": {"rev-vdW-DF2": 2.19, "r²SCAN+rVV10": 2.21, "optB88-vdW": 2.34, "RPBE": 2.58}}, "top_above_the_free_molecule_eV": {"covered": {"rev-vdW-DF2": 3.64, "r²SCAN+rVV10": 3.53, "optB88-vdW": 3.8, "RPBE": 4.58, "range": "1.05 eV, 27% of their mean size (0.27 eV without RPBE)", "signs": "agree"}, "clean": {"rev-vdW-DF2": 1.55, "r²SCAN+rVV10": 1.45, "optB88-vdW": 1.71, "RPBE": 2.37}}, "top_above_the_products_eV": {"covered": {"rev-vdW-DF2": 1.35, "r²SCAN+rVV10": 1.48, "optB88-vdW": 1.37, "RPBE": 1.43, "range": "0.13 eV, 9% of their mean size (0.13 eV without RPBE)"}, "clean": {"rev-vdW-DF2": 2.54, "r²SCAN+rVV10": 2.75, "optB88-vdW": 2.53, "RPBE": 2.45}}, "reaction_energy_eV": {"covered": {"rev-vdW-DF2": 2.41, "r²SCAN+rVV10": 2.22, "optB88-vdW": 2.61, "RPBE": 3.09, "range": "0.87 eV, 34% of their mean size (0.39 eV without RPBE)", "signs": "agree"}, "clean": {"rev-vdW-DF2": -0.35, "r²SCAN+rVV10": -0.54, "optB88-vdW": -0.19, "RPBE": 0.13}}, "rise_of_the_top_from_the_clean_face_eV": {"rev-vdW-DF2": 2.08, "r²SCAN+rVV10": 2.08, "optB88-vdW": 2.09, "RPBE": 2.21, "range": "0.13 eV, 6% of their mean size (0.01 eV without RPBE)", "signs": "agree"}, "rates": {"about": "By transition-state theory, at kT/h over the highest in free energy of the top and the two sides, with no tunnelling, diffusion or count of equivalent paths. Where two fragments meet, a constant is per site, and is to be multiplied by both coverages. The adsorbate's atoms vibrate harmonically on a rigid slab, with imaginary modes and those under 50 cm⁻¹ raised to that, which understates the entropy of what is loosely bound. They leave out the layer's own vibrations and the entropy of its arrangements.", "°C": [200, 300, 400], "forward": {"rev-vdW-DF2_zero_point_change_to_the_top_eV": -0.02, "rev-vdW-DF2_prefactor_over_the_top_at_300_°C_per_s": "3.5e+09", "log10_rate_constant_per_s": {"rev-vdW-DF2": [-30.3, -23.4, -18.6], "r²SCAN+rVV10": [-29.5, -22.8, -18.0], "optB88-vdW": [-32.6, -25.3, -20.2], "RPBE": [-38.2, -30.0, -24.2], "range": [8.7, 7.2, 6.2], "range_without_RPBE": [3.1, 2.5, 2.2]}}, "backward": {"rev-vdW-DF2_zero_point_change_to_the_top_eV": -0.04, "rev-vdW-DF2_prefactor_over_the_top_at_300_°C_per_s": "1.3e+13", "log10_rate_constant_per_s": {"rev-vdW-DF2": [-0.9, 1.6, 3.4], "r²SCAN+rVV10": [-2.3, 0.5, 2.4], "optB88-vdW": [-1.1, 1.4, 3.2], "RPBE": [-1.7, 0.9, 2.8], "range": [1.4, 1.1, 1.0], "range_without_RPBE": [1.4, 1.1, 1.0]}}, "from_the_gas": {"about": "Of an ideal gas that is trapped at every collision, and then either leaves or takes this step, on 15 sites a nm². It assumes a free way to where the path begins, which may be a ready hole in the layer, so the real chance may be orders of magnitude lower.", "collisions_per_site_and_s_at_10_Pa": [15000.0, 14000.0, 13000.0], "log10_chance_per_collision_if_the_way_in_is_free": {"rev-vdW-DF2": [-42.3, -35.5, -30.7], "r²SCAN+rVV10": [-41.2, -34.6, -29.9], "optB88-vdW": [-44.0, -36.9, -31.9], "RPBE": [-52.3, -43.8, -37.8], "range": [11.1, 9.2, 7.9], "range_without_RPBE": [2.8, 2.3, 2.0]}}}, "in_rev-vdW-DF2": {"apart": {"N2*": "it lies clear of the slab", "N*": "N to 3 Rh"}, "along_the_path": {"before": {"eV_against_the_top_on_the_structures_mesh": -2.83, "parting_N1–N2_Å": 1.1, "bonded": "it lies clear of the slab"}, "top": {"eV_against_the_top_on_the_structures_mesh": 0.0, "parting_N1–N2_Å": 1.78, "bonded": "N to 3 Rh (×2)"}, "after": {"eV_against_the_top_on_the_structures_mesh": -1.44, "parting_N1–N2_Å": 2.79, "bonded": "N to 3 Rh (×2)"}}, "at_the_top": {"bonds_to_the_slab_Å": {"N1–Rh(s)": [1.93, 1.96, 2.33], "N2–Rh(s)": [1.93, 1.97, 2.27]}, "own_bonds_Å": {"N1–N2": 1.78}, "bader_charge_e": -0.9, "bader_charges_e": {"N1": -0.44, "N2": -0.45}, "work_function_eV": {"the_layer_alone": 6.58, "with_it": 6.64}, "wavenumbers_cm-1": "606i 219 441 464 536 573", "to_the_nearest_spectators_Å": ["N2–O(l) 3.00", "N1–O(l) 3.01", "N2–O(l) 3.46"], "structure_Å": "N1 0.00 0.00 1.22; N2 -1.78 0.00 1.20; Rh(s) -0.87 -0.94 -0.27; Rh(s) 1.74 -0.86 -0.08; Rh(s) 0.46 1.39 -0.04; Rh(s) -2.19 1.40 -0.06; Rh(s) -3.47 -0.86 -0.06; O(l) -2.16 2.98 1.13; O(l) 0.42 2.98 1.14; O(l) -4.83 -1.63 1.10"}}, "notes": ["N2* is bound differently on the clean face (N to 1 Rh), so the two faces' values are of unlike states."], "run_times": ["a search for a fragment's layers with the learned potential PET-MAD (84 atoms): 712 s on 16 vCPUs (AMD EPYC).", "anneals by molecular dynamics, and relaxations with a learned potential, and not DFT (74 atoms): 93 s on one shared H100.", "relaxations with a learned potential, and not DFT (74 atoms): 2 s on one shared H100.", "rev-vdW-DF2 relaxation of a slab in our DFT code, 5 runs (74 atoms): 32 to 58 s each on 16 vCPUs (AMD EPYC, Intel Xeon).", "rev-vdW-DF2 single point on a slab in our DFT code, with a search for lower electronic states, 3 runs (74 to 76 atoms): 22 to 275 s each on 16 vCPUs (AMD EPYC).", "a search for a fragment's poses with the learned potential PET-MAD (66 atoms): 75 s on 16 vCPUs (AMD EPYC).", "a search for a step's saddles with the learned potential PET-MAD, 2 runs (66 to 76 atoms): 383 to 1,430 s each on 16 vCPUs (AMD EPYC, Intel Xeon).", "a search for a fragment's poses among spectators with the learned potential PET-MAD (76 atoms): 173 s on 16 vCPUs (AMD EPYC).", "rev-vdW-DF2 search for a saddle and its ends in our DFT code, with the learned potential PET-MAD choosing the steps (76 atoms): 1,901 s on 16 vCPUs (Intel Xeon).", "r²SCAN+rVV10 single point on a slab in our DFT code, with a search for lower electronic states, 2 runs (74 to 76 atoms): 106 to 140 s each on 16 vCPUs (AMD EPYC).", "optB88-vdW single point on a slab in our DFT code, with a search for lower electronic states, 2 runs (74 to 76 atoms): 42 to 52 s each on 16 vCPUs (AMD EPYC).", "RPBE single point on a slab in our DFT code, with a search for lower electronic states, 2 runs (74 to 76 atoms): 33 to 116 s each on 16 vCPUs (AMD EPYC, Intel Xeon).", "rev-vdW-DF2 force constants of an adsorbate by finite differences in our DFT code (76 atoms): 147 s on 16 vCPUs (AMD EPYC)."]}